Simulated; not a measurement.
{"formula": "Tl2BeGeS4", "space_group": "I-4", "property": "relaxed structure and formation energy", "method": {"name": "r²SCAN", "program": "our DFT code", "known_error": "On compounds other than oxides and halides in our tests, it missed measured formation enthalpies by 0.06 eV per atom and volumes by 1.6% on average. Its competing phases and elements may have used any of our builds. Put on one zero, their energies agreed within 0.13 meV per atom in nine of ten, but about one magnetic run in fifty ended in another state."}, "notes": ["A learned potential took the relaxation's first steps, and DFT finished it. No distortion of lower symmetry was looked for, except any that an order of spins or orbitals brings, so the crystal may be unstable against one.", "The values with spin–orbit coupling rest on a further run, with no atom moved. All the others leave it out. In our tests on six compounds, our DFT code and VASP differed by 0.01 eV per atom on average in the coupling's effect on the formation energy.", "The hull is built from a list of measured and predicted phases of these elements, in the same method. Most of those were relaxed by a learned potential and then loosely by DFT, which in a few left the potential's cell as it was.", "Without spin–orbit coupling, which lowers free atoms of Tl, Pb, Bi and Po, the cohesive energy is too high.", "A label such as Tl1 counts that element's sites, in the structure's order.", "Our list of phases has no other structure of this formula, so none was compared.", "The gap in r²SCAN is typically 20 to 30% too narrow, by our tests.", "With spin–orbit coupling a gap in r²SCAN is usually too narrow, so it needn't be nearer the real one than the gap without."], "structure": {"cell": {"a": 6.789, "c": 8.125}, "sites": [["Tl", "2a", 0, 0, 0], ["Tl", "2c", 0, 0.5, 0.25], ["Be", "2b", 0, 0, 0.5], ["Ge", "2d", 0, 0.5, 0.75], ["S", "8g", 0.1359, 0.2481, 0.6133]], "relaxed_in": "r²SCAN", "before_relaxation": {"source": "a calculated one from the Alexandria database", "space_group": "I-4", "cell": {"a": 6.822, "c": 8.248}, "sites": [["Tl", "2a", 0, 0, 0], ["Tl", "2c", 0, 0.5, 0.25], ["Be", "2b", 0, 0, 0.5], ["Ge", "2d", 0, 0.5, 0.75], ["S", "8g", 0.1354, 0.2468, 0.6123]]}}, "values": {"formation_energy_eV_per_atom": -0.614, "energy_above_hull_meV_per_atom": 72, "cohesive_energy_eV_per_atom": 3.57, "band_gap_eV": 2.2, "gap_is_direct": false, "least_direct_gap_eV": 2.38, "density_g_per_cm3": 5.49, "volume_Å3_per_atom": 23.41, "magnetic_order": "none", "formation_energy_with_spin_orbit_eV_per_atom": -0.574, "band_gap_with_spin_orbit_eV": 1.94, "least_direct_gap_with_spin_orbit_eV": 2.3, "dimensions_of_bonding": 3, "is_polar": false, "nearest_neighbours_Å": {"Be–S": 2.13, "Ge–S": 2.24, "Tl–S": 3.14}, "neighbours": {"Tl1": "8 S (4 at 3.14 and 4 at 3.68 Å)", "Tl2": "8 S (4 at 3.19 and 4 at 3.53 Å)", "Be": "4 S at 2.13 Å [BeS₄, with angles of 101 and 129°]", "Ge": "4 S at 2.24 Å [GeS₄ tetrahedron, angles 104 to 120°]", "S": "1 Be at 2.13 Å, 1 Ge at 2.24 Å and 4 Tl at 3.14 to 3.68 Å"}, "shortest_distances_of_other_pairs_Å": {"Tl–Tl": 3.96, "Tl–Be": 3.96, "Tl–Ge": 3.96, "Be–Ge": 3.96}, "lowest_mixture_of_other_formulas": [{"formula": "Tl2GeS3", "space_group": "P-1", "share_of_atoms": 0.75, "formation_energy_eV_per_atom": -0.507, "structure_is_from": "the Materials Project"}, {"formula": "BeS", "space_group": "F-43m", "share_of_atoms": 0.25, "formation_energy_eV_per_atom": -1.222, "structure_is_from": "the Materials Project"}], "energy_above_that_mixture_meV_per_atom": 72}, "notes_on_the_results": {"notes": ["Through its 8 S, Tl1 shares faces with 4 Tl, edges with 2 Be and 4 Ge, and corners with 12 Tl and 4 Be. Through its 8 S, Tl2 shares faces with 4 Tl, edges with 4 Be and 2 Ge, and corners with 12 Tl and 4 Ge. Through its 4 S, Be shares edges with 6 Tl, and corners with 4 Tl and 4 Ge. Through its 4 S, Ge shares edges with 6 Tl, and corners with 4 Tl and 4 Be.", "The formation energy is relative to hcp Tl, hcp Be, diamond Ge and orthorhombic S₈.", "No moments survive from a start with parallel spins.", "The band gap is indirect, from a point near k = (0, 0, 0.71) to the zone-boundary point k = (0.5, 0.5, 0.5). The least direct gap lies at a point near k = (0, 0, 0.75). Here k is in the reciprocal axes of the conventional cell."]}, "run_times": {"relaxation_and_ground_state": ["The learned potential PET-MAD, first guess at the structure, which DFT may not use (8 atoms): 12 s on 4 vCPUs (Intel Xeon).", "Our DFT code, r²SCAN single point, 2 runs (8 atoms): 4 s (32 k-points) and 10 s (4×4×4 k-mesh, spin-polarised) on 4 vCPUs (Intel Xeon).", "Our DFT code, r²SCAN relaxation (8 atoms, 4×4×4 k-mesh, 5 steps): 10 s on 4 vCPUs (Intel Xeon).", "Our DFT code, r²SCAN relaxation (8 atoms, 192 k-points, 4 steps): 7 s on 16 vCPUs (Intel Xeon).", "Our DFT code, r²SCAN single point with band energies, 2 runs (8 atoms, 4×4×4 k-mesh): 12 s (bands at 11 k-points) and 22 s (bands at 56 k-points) on 4 vCPUs (Intel Xeon).", "Our DFT code, r²SCAN+SOC single point with band energies (8 atoms, 32 k-points, bands at 13 k-points): 22 s on 4 vCPUs (Intel Xeon).", "Our DFT code, r²SCAN+SOC single point with band energies (8 atoms, 32 k-points, with a search for the band edges over many further k-points): 10 s on 16 vCPUs (Intel Xeon).", "Together these used 11 vCPU-minutes."]}}